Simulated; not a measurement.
{"formula": "Bi2Cu2HfO4S2", "space_group": "I4/mmm", "property": "electric field gradients and quadrupole couplings", "method": {"name": "r²SCAN", "program": "dft", "known_error": "In our tests on 74 crystals, 83 quadrupole couplings of various elements lay typically 10% from the measured ones, and within 25% four times in five, though small ones can be far off."}, "notes": ["The gradients are for atoms at rest. Vzz is the tensor's principal value of largest size. A coupling is the size of eQVzz/h, for the isotope's tabulated quadrupole moment Q (Stone, IAEA, INDC(NDS)-0833, 2021, and for Bi arXiv:2503.19488). The gradients are calculated with harder PAW data than usual, which can change the gradients at elements other than Bi by about a tenth.", "Spin–orbit coupling is left out, which can move the gradients at and beside Bi and Hf. In our tests it moved some heavy elements' by next to nothing, and Bi's in Bi₂Se₃ by over half.", "The remaining notes are on the crystal's structure and ground state.", "r²SCAN binds monovalent Cu in oxides too weakly against divalent Cu and the metal, by about 0.1 eV for each Cu atom in our test against measurement. So it makes Cu₂O unstable against CuO and Cu, though the real one is stable.", "The ground state's two gaps alone don't show whether spin–orbit coupling has inverted the bands.", "r²SCAN puts Cu's and Ag's filled d levels too high, so such a compound's gap is typically 0.8 to 1.5 eV too narrow, and can close.", "With spin–orbit coupling a gap in r²SCAN is usually too narrow, unless the bands are inverted, so it needn't be nearer the real one than the gap without."], "values": {"sites": {"Bi": {"Vzz_1e21_V_per_m2": -11.8, "asymmetry": 0.0, "Vzz_axis": "along c", "isotope": "209Bi", "quadrupole_coupling_size_MHz": 120, "highest_NQR_line_MHz": 20.0}, "Cu": {"Vzz_1e21_V_per_m2": -0.93, "asymmetry": 0.0, "isotope": "63Cu", "quadrupole_coupling_size_MHz": 4.95, "highest_NQR_line_MHz": 2.48}, "Hf": {"Vzz_1e21_V_per_m2": 3.28, "asymmetry": 0.0, "isotope": "177Hf", "quadrupole_coupling_size_MHz": 267, "highest_NQR_line_MHz": 57.2}, "O": {"Vzz_1e21_V_per_m2": -1.99, "asymmetry": 0.38, "isotope": "17O", "quadrupole_coupling_size_MHz": 1.23, "highest_NQR_line_MHz": 0.359}, "S": {"Vzz_1e21_V_per_m2": 2.18, "asymmetry": 0.0, "isotope": "33S", "quadrupole_coupling_size_MHz": 3.66, "highest_NQR_line_MHz": 1.83}}}, "structure": {"cell": {"a": 3.727, "c": 22.893}, "sites": [["Bi", "4e", 0, 0, 0.3881], ["Cu", "4d", 0, 0.5, 0.25], ["Hf", "2a", 0, 0, 0], ["O", "8g", 0, 0.5, 0.054], ["S", "4e", 0, 0, 0.1849]], "relaxed_in": "r²SCAN", "starting_structure": "a calculated one from the Alexandria database"}, "ground_state": {"method": "r²SCAN", "program": "dft", "energy_above_hull_meV_per_atom": 50, "magnetic_order": "none"}, "notes_on_the_results": {"notes": ["By Löwdin's projections, Bi's p orbital along the axis of Vzz holds 0.63 electrons, and the two across it 0.58 each on average. These counts move charge from anions to cations, so they compare only between sites with like neighbours, and to about 0.03 electron. In our tests an imbalance of under 0.2 electron followed the gradient poorly."]}, "run_times": {"this_property": ["r²SCAN single point with electric field gradients (11 atoms, 256 k-points, 800 eV cutoff): 40 s on 4 vCPUs (AMD EPYC).", "r²SCAN single point (11 atoms, 256 k-points): 10 s on 4 vCPUs (AMD EPYC).", "Together these used 3.3 vCPU-minutes."]}}